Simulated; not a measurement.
{"formula": "In14SnBi", "space_group": "P4/mmm", "property": "relaxed structure and formation energy", "method": {"name": "r²SCAN", "program": "dft", "known_error": "On alloys and other crystals with few anions or none in our tests, it missed measured formation enthalpies by 0.05 eV per atom and volumes by 1.5% on average. Its competing phases and elements may have used any of our builds. Put on one zero, their energies agreed within 0.13 meV per atom in nine of ten, but about one magnetic run in fifty ended in another state."}, "notes": ["A learned potential took the relaxation's first steps, and DFT finished it. No distortion of lower symmetry was looked for, except any that an order of spins or orbitals brings, so the crystal may be unstable against one.", "The hull is built from a list of measured and predicted phases of these elements, in the same method. Most of those were relaxed by a learned potential and then loosely by DFT, which in a few left the potential's cell as it was.", "Without spin–orbit coupling, which lowers free atoms of Tl, Pb, Bi and Po, the cohesive energy is too high.", "The states at the Fermi level are averaged over about 0.1 eV.", "A label such as In1 counts that element's sites, in the structure's order.", "The formation energy is relative to tetragonal In, grey Sn and rhombohedral Bi.", "Our list of phases has no other structure of this formula, so none was compared.", "r²SCAN puts grey tin, the reference for Sn, about 0.1 eV per atom too far below white tin, the metal (against the real difference in Mehl et al., arXiv:2010.07168). So a metal's formation energy can be about 0.1 eV too high for each Sn atom, as our fit to measured intermetallics also finds, with a wide scatter. That changes its energy above the hull only where elemental Sn is a competing phase."], "structure": {"cell": {"a": 6.503, "c": 10.17}, "sites": [["In", "1a", 0, 0, 0], ["In", "1c", 0.5, 0.5, 0], ["In", "2e", 0, 0.5, 0.5], ["In", "2f", 0, 0.5, 0], ["In", "8r", 0.2485, 0.2485, 0.2462], ["Sn", "1b", 0, 0, 0.5], ["Bi", "1d", 0.5, 0.5, 0.5]], "relaxed_in": "r²SCAN", "before_relaxation": {"source": "a calculated one from the Alexandria database", "space_group": "P4/mmm", "cell": {"a": 6.575, "c": 10.234}, "sites": [["In", "1a", 0, 0, 0], ["In", "1c", 0.5, 0.5, 0], ["In", "2e", 0, 0.5, 0.5], ["In", "2f", 0, 0.5, 0], ["In", "8r", 0.2489, 0.2489, 0.2464], ["Sn", "1b", 0, 0, 0.5], ["Bi", "1d", 0.5, 0.5, 0.5]]}}, "values": {"formation_energy_eV_per_atom": 0.027, "energy_above_hull_meV_per_atom": 54, "cohesive_energy_eV_per_atom": 2.42, "band_gap_eV": 0.0, "states_at_fermi_level_per_eV_per_atom": 0.44, "unenhanced_sommerfeld_coefficient_mJ_per_K2_per_mol_of_atoms": 1.03, "density_g_per_cm3": 7.47, "volume_Å3_per_atom": 26.88, "magnetic_order": "none", "formation_energy_with_spin_orbit_eV_per_atom": 0.029, "band_gap_with_spin_orbit_eV": 0.0, "states_at_fermi_level_with_spin_orbit_per_eV_per_atom": 0.44, "dimensions_of_bonding": 3, "is_polar": false, "nearest_neighbours_Å": {"In–In": 3.23, "In–Bi": 3.25, "In–Sn": 3.25}, "neighbours": {"In1, In2 and In4": "12 In at 3.25 to 3.41 Å [cuboctahedron]", "In3": "2 Sn at 3.25 Å, 2 Bi at 3.25 Å and 8 In at 3.46 Å [cuboctahedron]", "In5": "10 In at 3.23 to 3.46 Å, 1 Sn at 3.45 Å and 1 Bi at 3.47 Å [cuboctahedron]", "Sn": "12 In (4 at 3.25 and 8 at 3.45 Å) [cuboctahedron]", "Bi": "12 In (4 at 3.25 and 8 at 3.47 Å) [cuboctahedron]"}, "lowest_mixture_of_other_formulas": [{"formula": "In", "space_group": "Cmce", "share_of_atoms": 0.812, "formation_energy_eV_per_atom": -0.019, "lies_below_the_elements_reference": true, "structure_is_by_analogy": true}, {"formula": "InBi", "space_group": "F-43m", "share_of_atoms": 0.125, "formation_energy_eV_per_atom": -0.087, "structure_is_from": "the Materials Project"}, {"formula": "Sn", "share_of_atoms": 0.062}], "energy_above_that_mixture_meV_per_atom": 54}, "notes_on_the_results": {"notes": ["The values with spin–orbit coupling rest on a further run, with no atom moved. All the others leave it out. The coupling's change in the states at the Fermi level is only rough, above all near a band's edge, since its tetrahedra aren't corrected for the bands' curvature.", "The InBi in the mixture lies 63 meV per atom below a measured form, which is in space group P4/nmm (COD 9008957).", "No moments survive from a start with parallel spins."]}, "run_times": {"relaxation_and_ground_state": ["The learned potential PET-MAD, first guess at the structure, which DFT may not use (16 atoms): 10 s on 4 vCPUs (Intel Xeon).", "r²SCAN single point, 3 runs (16 atoms): from 19 s (72 k-points, light settings) to 33 s (72 k-points, spin-polarised, light settings) on 4 vCPUs (Intel Xeon), summing to 78 s.", "r²SCAN relaxation, 2 runs (16 atoms, 6 steps): 13 s (96 k-points) and 30 s (512 k-points) on 16 vCPUs (AMD EPYC).", "r²SCAN single point with band energies (16 atoms, 100 k-points, bands at 78 k-points): 11 s on 16 vCPUs (AMD EPYC).", "r²SCAN single point with density of states (16 atoms, 75 k-points, 600-point k-mesh for the density of states): 10 s on 16 vCPUs (AMD EPYC).", "r²SCAN+SOC single point with density of states (16 atoms, 75 k-points, 600-point k-mesh for the density of states): 37 s on 16 vCPUs (AMD EPYC).", "Together these used 33 vCPU-minutes."]}}